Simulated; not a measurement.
{"formula": "Ca2LuRuO6", "space_group": "C2/m", "property": "refractive index and optical absorption", "method": {"name": "r²SCAN by independent particles, moved to HSE06's gap, without excitons, local fields, phonons or spin–orbit coupling", "program": "dft", "known_error": "We have no test on magnets, and in our tests on 54 other crystals with direct gaps over 1.2 eV, it missed the refractive index measured below the gap by 3% on average."}, "notes": ["r²SCAN puts lutetium's filled 4f level too high, so it may form the valence top here or mix into it, where a real crystal's doesn't.", "The onsets share the error of HSE06's gap. In our one test on a magnet of a 4d or 5d metal HSE06's gap was about 2 eV wider than the measured one, and in 44 magnetic insulators of 3d metals it missed by 0.7 eV on average.", "The remaining notes are on the crystal's structure and ground state.", "r²SCAN can choose the wrong magnetic order, or give one to a crystal that really has none."], "caution": "Some of these results are doubtful; see the notes after them.", "values": {"refractive_index_at_long_wavelengths": 2.27, "electronic_permittivity": 5.15, "refractive_index_at_589_nm": 2.43, "refractive_index_at_589_nm_by_polarisation": {"at 24° from c": 2.39, "at 31° from b": 2.44, "at 59° from a": 2.45}, "birefringence_at_long_wavelengths": 0.032, "birefringence_at_589_nm": 0.058, "abbe_number": null, "onset_of_direct_absorption_at_1_per_μm_eV": 2.81, "onset_above_band_gap_eV": 0.44, "onset_of_direct_absorption_at_10_per_μm_eV": 3.1, "direct_absorption_at_589_nm_per_μm": 0, "efficiency_of_an_ideal_solar_cell_0.5_μm_thick_by_direct_absorption_percent": 6.7}, "structure": {"cell": {"a": 9.601, "b": 5.647, "c": 5.627, "beta": 124.39}, "sites": [["Ca", "4i", 0.247, 0, 0.7229], ["Lu", "2a", 0, 0, 0], ["Ru", "2d", 0, 0.5, 0.5], ["O", "4i", 0.2673, 0, 0.1566], ["O", "8j", 0.0623, 0.2598, 0.3277]], "relaxed_in": "r²SCAN", "starting_structure": "a calculated one, made by putting other elements into a structure from the Materials Project or the Crystallography Open Database and relaxing it with the learned potential PET-OMat"}, "ground_state": {"method": "r²SCAN", "program": "dft", "energy_above_hull_meV_per_atom": 26, "magnetic_order": "antiferromagnetic"}, "notes_on_the_results": {"notes": ["Every transition is moved up by 1.29 eV, which makes the least direct gap 2.53 eV, as in HSE06. The band gap in HSE06 is 2.38 eV, and without phonons nothing is absorbed between the two.", "The transition across r²SCAN's least direct gap is weak: its Kane energy 2|p|²/m is 0.03 eV, as a mean over polarisations. The first transition at that point whose mean Kane energy is 1 eV or more lies 0.70 eV higher.", "The polarisations' onsets lie close together: their spread, from where one reaches 1 per μm to where all do, is 0.07 eV.", "Up to 10 eV, the mean ε₂, smoothed by 0.1 eV, has peaks of 4.9 at 3.2 eV, 5.1 at 4.3 eV, 2.5 at 5.3 eV and 7.0 at 9.0 eV.", "The mean index rises by 0.1909 from 656 to 486 nm, for an Abbe number of 7.5, which doesn't count, since the crystal absorbs at or near those wavelengths.", "Sunlight (AM1.5G) offers 7.8 mA/cm² above the band gap of 2.38 eV, of which a film 500 nm thick on a mirror, with no reflection at its front, absorbs 3.5 by direct transitions. With only the radiative loss of a perfect absorber with that gap, a film's efficiency would be 6.7%. That is as uncertain as the absorption near the edge.", "The shift exceeds the gap that it corrects, so the strength of the absorption near the edge is uncertain. Where that absorption is strong, the index is uncertain too, even at long wavelengths. In a magnet one shift for all transitions is crude, and those within an ion's own shell, which colour many such crystals, are missing.", "The remaining notes are on the crystal's structure and ground state.", "The crystal lies 26 meV per atom above another structure of this formula, one from OQMD in space group P2_1/c.", "Without a U, the gap in r²SCAN of a compound with moments on an open d shell can be several times too narrow.", "The ground state leaves out spin–orbit coupling, which is strong on Ru, and can change or remove the moments, and with them the order and any gap."]}, "run_times": {"this_property": ["HSE06 single point with band energies (20 atoms, 36 k-points, bands at 9 k-points, spin-polarised): 63 s on 16 vCPUs (Intel Xeon).", "r²SCAN single point with independent-particle optics (20 atoms, 150 k-points, 75-point k-mesh for the optics, 194 bands, k·p interpolation between the k-points, spin-polarised): 1.9 min on 16 vCPUs (Intel Xeon).", "r²SCAN single point with independent-particle optics (20 atoms, 150 k-points, 1 k-point for the optics, 66 empty bands, spin-polarised): 1.8 min on 16 vCPUs (Intel Xeon).", "Together these used 76 vCPU-minutes."]}}